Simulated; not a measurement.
{"formula": "Gd2MoO6", "space_group": "I-42m", "property": "piezoelectric response", "method": {"name": "r²SCAN, from the Berry phases and stresses of strained cells, the Born charges and the vibrations at Γ, at 0 K, with those charges from Berry phases, and with the electronic permittivity in HSE06, in its magnetic order", "program": "dft", "known_error": "In our tests of r²SCAN on three crystals like wurtzite, d₃₃ was 2 to 20% from the measured one, and a soft crystal's coefficients, or those whose electrons' and atoms' parts largely cancel, can be much further off; none of those tests was on a magnet."}, "notes": ["Perturbation theory here doesn't take r²SCAN with spin, so the electronic permittivity, on which k² and g rest in part, is HSE06's. In our tests HSE06's electronic permittivity was 5% below the measured one in MnO, and 7 to 25% below PBEsol+U's in four oxides.", "The coefficients are the independent ones of one domain, in Voigt's notation, with x along a and y in the plane of a and b. e is for a held strain, and d for a free crystal. Both change sign in the inverted crystal.", "The remaining notes are on the crystal's structure and ground state.", "In a wide-gap oxide of Ti, V, Nb, Ta, Mo or W, the gap in r²SCAN is typically 0 to 15% below the measured edge of absorption, by our tests.", "r²SCAN can choose the wrong magnetic order, or give one to a crystal that really has none."], "caution": "Some of these results are doubtful; see the notes after them.", "structure": {"cell": {"a": 4.127, "c": 15.593}, "sites": [["Gd", "4e", 0, 0, 0.317], ["Mo", "2a", 0, 0, 0], ["O", "4d", 0, 0.5, 0.25], ["O", "8i", 0.2393, 0.2393, 0.0692]], "relaxed_in": "r²SCAN", "starting_structure": "a calculated one from the Alexandria database"}, "values": {"largest_longitudinal_e_C_per_m2": 0.66, "largest_longitudinal_d_pC_per_N": null, "largest_shear_d_pC_per_N": null, "size_of_hydrostatic_d_pC_per_N": 0.0, "largest_longitudinal_g_mV_m_per_N": 175, "largest_thickness_coupling_k2_percent": 2.2, "largest_shear_thickness_coupling_k2_percent": null, "largest_clamped_film_e31f_C_per_m2": 1.48, "largest_harvesting_figure_GPa": null, "e_C_per_m2": {"e14": -0.76, "e36": -0.19}, "d_pC_per_N": null, "elastic_constants_GPa": {"C11": 158, "C12": 107, "C13": 104, "C33": 208, "C44": 12.3, "C66": 74.7}}, "ground_state": {"method": "r²SCAN", "program": "dft", "energy_above_hull_meV_per_atom": 77, "magnetic_order": "antiferromagnetic"}, "notes_on_the_results": {"notes": ["Strain coefficients, for a free crystal, as calculated but too unsure to count: d₁₄ = −61.7 and d₃₆ = −2.6 pC/N.", "The longitudinal e is largest in size along (x, y, z) = (0.58, 0.58, 0.58), at −0.66 C/m². Of that, −0.20 comes from the electrons with the atoms held, and −0.46 from the atoms' shifts, to which the vibration at 62 cm⁻¹ (44% O, 29% Gd and 27% Mo, by kinetic energy) gives −0.60.", "A plate's most nearly longitudinal thickness vibration has a coupling k² of up to 2.2%, with the plate's normal along (x, y, z) = (0.54, 0.54, 0.64). Along it, the static permittivity with the cell held is 12.2, and the stiffness against stretching is 169 GPa. A shear thickness vibration's k² is too unsure to count as a result, since a small error in the forces would change it by more than a quarter.", "In a film that its substrate holds in the plane, the transverse coefficient e₃₁,f, which is the charge on its faces for a stretch in the plane, is up to 1.48 C/m² in size, with the film's normal along (x, y, z) = (0.67, 0.67, 0.30). With that normal, e₃₁,f is +1.48 C/m² for a stretch along (x, y, z) = (−0.21, −0.21, 0.95), against +0.71 for one across that. Of the +1.48, +0.34 comes from the electrons with the atoms held, and +1.14 from the atoms' shifts, to which the vibration at 62 cm⁻¹ (44% O, 29% Gd and 27% Mo, by kinetic energy) gives +1.51. Its square over the permittivity is too unsure to count as a result, since a small error in the forces would change that by more than a quarter.", "The strain coefficients d are too unsure to count one by one, since together they would change by more than a quarter with C₁₁, C₂₂, … C₆₆ each 1 GPa stiffer and the vibrations stiffer by their likely error. Most of that change comes from the vibrations, the lowest of which is at 62 cm⁻¹. So stiffened, the largest longitudinal d would be 16.9 pC/N and the largest shear coefficient would be 42.6 pC/N. A plate's largest voltage coefficient g is less sensitive, and is 175 mV m/N in size, with the field along (x, y, z) = (0.53, 0.53, 0.66). The crystal isn't polar, so an equal pressure on all sides gives no polarisation.", "Those oversensitive figures came out as follows: the shear k² 27.4%, e₃₁,f²/ε 16.1 GPa, the largest longitudinal d 24.2 pC/N and the largest shear coefficient 61.7 pC/N.", "For comparison, the crystal was relaxed again and calculated wholly in PBEsol, with a U of 4.38 eV on Mo. Its volume there is 1.8% smaller. Its gap on the k-mesh is then 3.40 eV. That gives a largest longitudinal e of 0.63 C/m² and d of 23.0 pC/N, though a small error in the forces would change that d by more than a quarter. That relaxation, and any run in PBEsol with phonons or Berry phases, count in this record's times, but not in its values.", "The remaining notes are on the crystal's structure and ground state.", "The crystal lies 77 meV per atom above another structure of this formula, one from the Materials Project in space group C2/c."]}, "run_times": {"this_property": ["r²SCAN finite-difference Γ-point phonons with their ground state (9 atoms, 64 k-points, spin-polarised): 84 s on 16 vCPUs (AMD EPYC).", "r²SCAN single point with Berry-phase polarisation, 11 runs (9 atoms, 6×6×6 k-mesh, spin-polarised): 17 to 29 s each on 4 vCPUs, summing to 4.4 min.", "r²SCAN single point with Berry-phase polarisation, 6 runs (9 atoms, 6×6×6 k-mesh, spin-polarised): 17 to 44 s each on 16 vCPUs, summing to 2.3 min.", "HSE06 single point (9 atoms, 25 k-points, spin-polarised): 15 s on 16 vCPUs (Intel Xeon).", "HSE06 DFPT permittivity and Born charges with their ground state (9 atoms, 25 k-points, further k-points of its own for the field's response, spin-polarised): 1.9 min on 16 vCPUs (Intel Xeon).", "PBEsol+U single point, 2 runs (9 atoms, spin-polarised): 11 s (64 k-points) and 31 s (400 k-points) on 4 vCPUs (AMD EPYC).", "PBEsol+U relaxation (9 atoms, 64 k-points, spin-polarised, 6 steps): 20 s on 4 vCPUs (AMD EPYC).", "PBEsol+U single point with band energies, 2 runs (9 atoms, 400 k-points, spin-polarised): 35 s (bands at 40 k-points) and 45 s (bands at 87 k-points) on 4 vCPUs (AMD EPYC).", "PBEsol+U DFPT Γ-point phonons, permittivity and Born charges with their ground state (9 atoms, 64 k-points, further k-points of its own for the field's response, spin-polarised): 46 s on 16 vCPUs (AMD EPYC).", "PBEsol+U single point with Berry-phase polarisation, 5 runs (9 atoms, 6×6×6 k-mesh, spin-polarised): 18 to 39 s each on 4 vCPUs, summing to 2.2 min.", "Together these used 2.4 vCPU-hours."]}}